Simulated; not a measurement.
{"property": "migration barrier of a dopant or an impurity", "host": "C", "host_structure": "diamond-cubic", "guest": "Zr", "defect": "interstitial Zr", "charge": 0, "unpaired_electrons": 0, "choice_of_charge": "A rough first look in r²SCAN tried the charges +4, +3, +2, +1 and 0, and set aside +3, for which it had no lowest form that held its carriers. This one was taken as the lowest of the rest over part of the gap. It needn't be the stable one at a given Fermi level.", "definition": "The highest point of the lowest path that was found on which the guest can travel without end in at least one direction, counted from the defect's lowest form (a form is a relaxed local minimum), at a fixed charge and spin. As for diffusion in equilibrium, the path needn't pass through that form, though a guest that starts there has to get out of it first. The guest may take a host atom's site while that atom stays beside it (within 3.3 Å for the lowest form, unless the path has a lower one, and about 4.7 Å on the way, or 0.3 Å more in the larger cell). It leaves out the energy to form the defect, and any trapping at others.", "method": "Plane-wave PAW DFT in our DFT code, on the host's r²SCAN lattice, with the supercell fixed and all atoms free. Forms were relaxed from many starts and joined by climbing-image elastic bands, in r²SCAN at 420 eV, in 128 sites with one mean-value k-point. The search then went on from its low forms and hops in 432 sites with the Γ point. In all it took 150 relaxations and 166 bands in r²SCAN. r²SCAN's barrier is from single points on the deciding structures, at 520 eV with one mean-value k-point. HSE06's adds to each of those the change from r²SCAN to HSE06 in the 128-site cell, where both relaxed the forms and the bands. HSE06 had no search of its own. The barrier has no spin polarisation. Single points at 420 eV, with the searches' k-points, then tested the lowest form and the highest saddle against r²SCAN's triplet and, if that lay under 2.5 eV above, against a start with opposite spins. Warnings about magnetism can come from those. There is no zero-point, thermal, spin–orbit or added dispersion term.", "known_errors": "Against measured barriers of interstitials, r²SCAN missed 13 in covalent semiconductors, mostly silicon, by 0.11 eV on average (at worst 0.75 too low); 5 of H, Li and He in TiO₂, SnO₂ and In₂O₃ by 0.42 eV on average (at worst 1.15 too low); and 10 loosely measured ones, most in nitrides, by 0.43 eV on average (at worst 1.15 too low). HSE06 did about as well. None was of a halogen or in HfO₂, ZrO₂ or Al₂O₃, and a measured barrier can include trapping or be along a harder direction. The search can miss a lower form or path. A second one, with other random starts and twice the effort, moved 3 of 97 barriers by over 0.1 eV. VASP, on the same structures, came within 0.02 eV of 18 r²SCAN barriers of closed-shell defects in hosts with a gap, on average, and 0.11 at worst.", "doubts": ["Some of these results are doubtful; see the notes after them."], "migration_barrier_eV": {"r2SCAN": 3.29, "HSE06": 3.33}, "r2SCAN_barrier_is_for_travel": "in all three dimensions", "directions": {"about": "These are r²SCAN's as relaxed, and those by extent count from form A. Directions and planes are in the conventional cell, and stand for their equivalents, which together may span more dimensions than one path does. All but the lowest had a lighter search, and so are upper bounds.", "r2SCAN_barriers_by_extent_of_travel_eV": {"in all three dimensions": 3.3}}, "path": {"about": "Structures and energies here are r²SCAN's as relaxed, before the final single points, and energies count from form A. A letter stands for all of a form's copies by symmetry, and a hop may be taken either way. Up to five of the lowest forms are listed, with those on the path. Other atoms than those named may lie well off their sites.", "forms": {"A": {"r2SCAN_energy_eV": 0.0, "is": "Zr 0.6 Å from a site of C, with a displaced C atom 2.2 Å from it. Nearest to the guest are 10 C at 1.95 to 2.40 Å."}, "B": {"r2SCAN_energy_eV": 0.24, "is": "Zr between the sites, with a displaced C atom 2.2 Å from it. Nearest to the guest are 10 C at 1.95 to 2.29 Å."}, "C": {"r2SCAN_energy_eV": 0.4, "is": "Zr between the sites, with a displaced C atom 2.2 Å from it. Nearest to the guest are 10 C at 1.94 to 2.35 Å."}, "D": {"r2SCAN_energy_eV": 0.56, "is": "Zr 0.8 Å from a site of C, with a displaced C atom 2.1 Å from it. Nearest to the guest are 9 C at 1.90 to 2.33 Å."}, "E": {"r2SCAN_energy_eV": 1.03, "is": "Zr 0.6 Å from a site of C, with a displaced C atom 3.0 Å from it. Nearest to the guest are 7 C at 1.94 to 2.27 Å."}, "F": {"r2SCAN_energy_eV": 2.18, "is": "Zr between the sites, with a displaced C atom 2.2 Å from it. Nearest to the guest are 2 C at 1.95 Å and at least 10 C at 2.16 to 2.43 Å."}}, "hops": [{"hop": 1, "between": ["C", "B"], "largest_moves": "C by 0.5 Å", "r2SCAN_energies_along_it_eV": [0.4, 0.47, 0.42, 0.31, 0.24]}, {"hop": 2, "between": ["C", "F"], "largest_moves": "C by 0.8 Å, C by 0.8 Å and Zr by 0.6 Å", "r2SCAN_energies_along_it_eV": [0.4, 1.48, 3.3, 2.48, 2.18], "is_the_highest": true}], "a_sequence_of_hops_that_repeats": [1, 2, 2, 1], "at_the_highest_saddle": "Nearest to the guest are 10 C at 1.95 to 2.39 Å.", "r2SCAN_top_of_the_lowest_path_found_that_passes_through_A_as_relaxed_eV": 4.22}, "r2SCAN_as_relaxed_by_sites_in_the_supercell_eV": {"128": 2.92, "432": 3.3, "128, for the larger cell's form and saddle": 2.92}, "structures": {"about": "The cells are the host's r²SCAN ones. The atoms are those within 4.5 Å of the guest, in Å from it, as r²SCAN relaxed them. The saddle needn't lie beside the lowest form.", "space_group": "Fd-3m (227)", "conventional_cell_ang": [[3.56, 0.0, 0.0], [0.0, 3.56, 0.0], [0.0, 0.0, 3.56]], "supercell_ang": [[0.0, 10.68, 10.68], [10.68, 0.0, 10.68], [10.68, 10.68, 0.0]], "lowest_form": ["Zr 0.00 0.00 0.00", "C 1.53 -0.56 -1.08", "C -0.62 1.57 -1.03", "C -1.53 -1.45 -0.01", "C 0.36 -0.51 2.10", "C -0.58 0.43 2.09", "C 1.40 1.46 0.96", "C 0.45 -1.35 -1.84", "C 0.22 -1.71 1.60", "C -1.41 0.51 -1.83", "C -1.78 0.29 1.59", "C -0.51 -2.26 -0.91", "C -2.32 -0.44 -0.91", "C 2.24 -1.35 -0.03", "C -1.42 2.30 -0.02", "C -0.47 -0.41 -2.69", "C 1.30 -2.31 0.83", "C -2.38 1.37 0.83", "C 2.25 0.47 -1.84", "C 0.40 2.30 -1.82", "C 2.30 0.59 1.82", "C 0.52 2.36 1.81", "C 2.21 2.27 -0.01", "C 0.40 -3.17 -0.06", "C 1.48 -0.16 2.83", "C -0.23 1.55 2.83", "C 3.10 -0.40 0.90", "C -3.24 0.47 -0.06", "C 1.30 1.37 -2.69", "C -0.47 3.16 0.90", "C -2.36 -2.29 0.88", "C 3.09 1.37 -0.91", "C 1.30 3.15 -0.91", "C -0.60 -2.35 2.62", "C -2.42 -0.53 2.61", "C 0.41 0.48 -3.58", "C 1.31 -2.23 -2.71", "C -2.29 1.37 -2.71", "C 0.58 0.65 3.75", "C -1.39 -3.11 -1.82", "C -3.18 -1.32 -1.81", "C 3.12 -2.23 -0.90", "C -1.47 -3.20 1.76", "C -3.27 -1.40 1.76", "C -1.40 -1.33 3.50", "C 3.98 0.48 -0.02", "C -2.30 3.18 -0.89", "C -1.37 -1.31 -3.57", "C 0.41 4.04 -0.01", "C -2.27 -2.21 -2.69", "C -0.51 -4.04 0.86", "C 3.12 -0.41 -2.73", "C 2.20 -3.12 1.76", "C -0.48 3.18 -2.71", "C 2.20 -3.11 -1.80", "C -4.10 -0.45 0.86", "C -3.17 2.26 -1.80", "C -3.19 2.27 1.76", "C 1.30 -4.02 -0.93", "C 2.22 -1.27 3.57", "C 3.17 1.43 2.69", "C -4.09 1.36 -0.93", "C 2.20 -1.31 -3.59", "C 1.37 3.23 2.69", "C -1.33 2.28 3.56", "C -1.38 2.26 -3.58", "C -0.45 -0.38 4.44", "C -3.21 -3.14 -0.03"], "highest_saddle": ["Zr 0.00 0.00 0.00", "C -0.21 -1.94 0.14", "C 0.24 1.52 -1.26", "C -0.69 0.59 1.78", "C -1.59 -0.36 -1.23", "C 2.05 0.19 0.50", "C 1.41 -0.59 1.47", "C -1.52 1.39 0.75", "C -0.65 0.50 -2.09", "C -0.60 2.29 -0.23", "C 0.90 -1.86 1.20", "C -2.40 0.44 -0.22", "C 2.25 -0.54 -0.97", "C 1.94 1.57 0.56", "C 1.22 -1.39 -1.90", "C 0.40 -2.45 -1.07", "C 0.32 -0.47 -2.84", "C 0.31 1.38 2.54", "C -1.43 -2.42 0.76", "C -1.46 -0.47 2.50", "C 1.17 2.27 1.60", "C -2.32 -1.39 1.58", "C 0.29 3.16 0.69", "C 1.21 2.26 -2.03", "C -3.23 -0.50 0.69", "C 2.14 -2.50 0.60", "C -2.35 -1.37 -1.99", "C 2.21 -0.37 2.61", "C 3.09 -1.52 -0.19", "C 0.28 -2.41 2.45", "C -1.50 1.35 -2.94", "C 3.01 0.39 -1.93", "C 3.19 0.27 1.67", "C -1.49 3.13 -1.10", "C 1.31 -3.38 -0.28", "C -2.39 2.24 1.60", "C -0.54 -1.39 3.33", "C 1.25 0.47 3.44", "C -3.26 1.33 -1.09", "C 2.98 2.26 -0.22", "C 2.10 1.29 -2.85", "C -0.63 -3.34 1.66", "C -0.55 -3.21 -1.97", "C -2.37 2.21 -1.99", "C -1.44 -2.27 -2.85", "C 2.10 3.14 -1.13", "C 1.22 0.40 -3.74", "C -2.33 -3.20 -0.19", "C -0.56 -1.38 -3.73", "C -3.22 -2.27 -1.08", "C 4.00 -0.61 0.74", "C -0.57 2.24 3.41", "C -2.36 0.40 3.39", "C 1.21 4.01 -0.21", "C 2.12 -2.27 -2.83", "C 3.88 1.29 -1.06", "C -1.47 3.11 2.49", "C 0.34 -4.18 0.70", "C 0.32 3.12 -2.91", "C 0.35 -0.49 4.25", "C -3.25 1.30 2.49", "C -4.11 -1.39 -0.19", "C -0.59 4.01 1.59", "C -3.25 -0.49 -2.89", "C -0.58 2.21 -3.79", "C -4.12 0.40 1.59", "C -1.45 -4.09 -1.08", "C -2.37 0.41 -3.78", "C 2.10 3.11 2.48"]}, "notes_on_the_results": {"doubts": ["r²SCAN's barrier changed by +0.37 eV from the smaller supercell to the larger, so it may not be converged in the cell's size."]}, "warnings_in_any_run_including_those_set_aside": {"cutoff_below_recommended": "The cutoff of 420 eV is below the recommended 500 eV.", "changed_orbitals": "An atom's p, d or f electrons moved to other orbitals or atoms between two SCF runs.", "lost_moment": "An atom or the cell lost its initial magnetic moment.", "changed_spin": "The magnetic moment of an atom or the cell changed by 0.1 Bohr magnetons between two SCF runs.", "neb_end_point": "The first end point is at least 0.221 eV higher than another geometry on the same side of the energy maximum, so the barrier from this end point is underestimated.", "neb_electronic_states": "The barrier may be based on energies from two different electronic states.", "barrier_in_doubt": "The path is highest at an end point, so it has no barrier, to the accuracy of force_tolerance."}, "run_times": ["a first look at one charge, with several r²SCAN relaxations side by side, in our DFT code (129 atoms): 254 s on 16 vCPUs (AMD EPYC).", "a stretch of the search, which is many r²SCAN relaxations and elastic bands, in our DFT code, 4 runs (129 to 433 atoms): 1,703 to 7,106 s each on 16 vCPUs (AMD EPYC).", "r²SCAN single point, in our DFT code, 2 runs (129 atoms): 17 to 18 s each on 16 vCPUs (AMD EPYC).", "r²SCAN single point, at the higher cutoff and on the finer mesh, in our DFT code, 3 runs (433 atoms): 71 to 76 s each on 16 vCPUs (AMD EPYC).", "relaxations in r²SCAN and then in HSE06, in our DFT code (129 atoms): 100 s on 16 vCPUs (AMD EPYC).", "elastic bands in r²SCAN and then in HSE06, with their ends' relaxations, in our DFT code, 2 runs (129 atoms): 399 to 504 s each on 16 vCPUs (AMD EPYC).", "HSE06 single point, in our DFT code (129 atoms): 44 s on 16 vCPUs (AMD EPYC).", "r²SCAN single points that test a closed shell against spin-polarised states, in our DFT code (433 atoms): 307 s on 16 vCPUs (AMD EPYC).", "r²SCAN and HSE06 single points that test a closed shell against spin-polarised states, in our DFT code, 2 runs (129 atoms): 253 to 308 s each on 16 vCPUs (AMD EPYC)."]}